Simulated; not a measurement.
{"formula": "Ag5IO6", "space_group": "R-3c", "property": "a calculation that gave no result", "of": "the paramagnet's gap, local moments and mass enhancement, from its d electrons' repulsion", "method": {"name": "DFT+DMFT, starting from the crystal as relaxed in r²SCAN", "program": "Quantum ESPRESSO 7.5", "settings": {"double_counting": "following", "kelvin": 600, "anion_u": true}, "in_general": "Dynamical mean-field theory solves open d shells' density–density repulsion by quantum Monte Carlo, without magnetic order, spin–orbit coupling or correlations between atoms. It starts from DFT, with a fixed U lowering anions' p levels. U is from linear response (±0.5 eV), and J 70% of the atom's. Gaps are mostly within 1 eV of measurement (Fe₂O₃'s is nearly doubled), γ within about threefold. Some Mott insulators stay metallic. Its bands are r²SCAN's, or PBEsol's if that loop fails, lets a d count run away or loses a high spin. In our tests its gaps on r²SCAN's and PBEsol's bands differed by up to about 0.8 eV, either way. On r²SCAN's its γ was lower in 9 of 10 metals, typically by 15%, and so further below measurement in 8. On r²SCAN's bands over a third of the high-spin oxides of Mn, Fe and Co didn't settle, and so got no values. On PBEsol's, the fluoride MnF₂'s gap is 2 to 4 eV too narrow. Quantum ESPRESSO gives the bands and U. TRIQS gives the orbitals and lattice sums, and w2dynamics the Monte Carlo, which TRIQS repeats. Our own scripts run the loop, fit the self-energy, and derive gaps, masses and γ."}, "notes": ["Its times may leave out other runs that it had begun."], "structure": {"cell": {"a": 5.9, "c": 32.557}, "sites": [["Ag", "12c", 0, 0, 0.1486], ["Ag", "18e", 0.2962, 0, 0.25], ["I", "6b", 0, 0, 0], ["O", "36f", 0.051, 0.2873, 0.4666]], "relaxed_in": "r²SCAN", "starting_structure": "a measured one from the Crystallography Open Database"}, "notes_on_the_results": {"notes": ["In PBEsol without spin, the d shells of Ag1 and Ag2 have under 0.25 states in the nearest 1.5 eV of the filled bands or of the empty ones. That is this method's cut-off, so it finds no open shell to correlate."]}, "run_times": {"this_calculation": ["Quantum ESPRESSO, PBEsol ground state with its orbital projections (24 atoms): 2.1 min on 16 vCPUs (AMD EPYC)."]}}